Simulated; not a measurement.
{"formula": "Tl2MoO4", "space_group": "C2", "property": "orbital make-up of the electronic states", "method": {"name": "r²SCAN, with Löwdin's projections of the states", "program": "our DFT code", "known_error": "In our tests on 61 crystals, our DFT code and VASP agreed within 0.05 eV on a centre and 1 point on a share nine times in ten, but another choice of orbitals often changes a share by 10 to 60% of itself, and typically moves a centre by 0.1 eV, or by 0.3 for an early metal's d and 0.7 for a metal's p."}, "notes": ["Our DFT code projects the states on free atoms' orbitals, made orthogonal by Löwdin's method, and our own script averages over energy, so counts and shares are approximate.", "A shell's centre is the mean energy of the middle 80% of its filled states, over all its element's atoms, and its marks are the means around their 10% and 90% points. Its count includes its share of the bonds, so a formally empty shell has one too.", "What a shell has below the lowest energy that is counted, as in the 2s bands of N, O and F, is left out, so its count can be short.", "Energies are from the valence-band top, and states are counted down to −12 eV, or −17 for Tl 6s. A shell may have gaps between its marks, so its centre is a mean and needn't be a level. Weight in a distant band can pull a mark far out, and the centre too.", "The shares of the highest filled and the lowest empty state are means over any states that are degenerate with them. Those within 0.3 eV can differ, since a flatter band nearby can outweigh that state.", "The rest of the states lies in shells that aren't named, such as most elements' outer s, or in no orbital, as between the atoms. Most metals' empty p shells aren't projected on, so their neighbours' counts and shares take in part of that weight.", "These states are calculated without spin–orbit coupling, which would split Tl 6p.", "The remaining notes are on the crystal's structure and ground state.", "In a wide-gap oxide of Ti, V, Nb, Ta, Mo or W, the gap in r²SCAN is typically 0 to 15% below the measured edge of absorption, by our tests.", "With spin–orbit coupling a gap in r²SCAN is usually too narrow, so it needn't be nearer the real one than the gap without."], "values": {"filled_shells": {"Tl 6s": {"electrons_per_atom": 1.8, "centre_eV": -2.69, "lower_mark_eV": -5.3, "upper_mark_eV": -0.4}, "Tl 6p": {"electrons_per_atom": 0.6, "centre_eV": -2.99, "lower_mark_eV": -5.1, "upper_mark_eV": -0.9}, "Mo 4d": {"electrons_per_atom": 3.5, "centre_eV": -4.04, "lower_mark_eV": -5.1, "upper_mark_eV": -2.6}, "O 2p": {"electrons_per_atom": 4.7, "centre_eV": -2.38, "lower_mark_eV": -4.6, "upper_mark_eV": -0.9}}, "shares_within_0.3_eV_of_the_valence_band_top_percent": {"O 2p": 56, "Tl 6s": 38, "Tl 6p": 3, "Mo 4d": 1, "the rest": 2}, "shares_within_0.3_eV_of_the_conduction_band_bottom_percent": {"Tl 6p": 45, "Mo 4d": 32, "O 2p": 14, "Tl 6s": 2, "the rest": 7}, "shares_of_the_highest_filled_state_percent": {"O 2p": 55, "Tl 6s": 40, "Tl 6p": 3, "Mo 4d": 1, "the rest": 2}, "shares_of_the_lowest_empty_state_percent": {"Tl 6p": 46, "Mo 4d": 32, "O 2p": 13, "Tl 6s": 3, "the rest": 6}}, "structure": {"cell": {"a": 10.454, "b": 6.498, "c": 8.046, "beta": 91.41}, "sites": [["Tl", "2a", 0, 0, 0], ["Tl", "2b", 0, 0.0422, 0.5], ["Tl", "4c", 0.164, 0.4974, 0.8183], ["Mo", "4c", 0.1609, 0.5194, 0.3075], ["O", "4c", 0.0506, 0.7259, 0.3024], ["O", "4c", 0.0841, 0.3151, 0.1973], ["O", "4c", 0.1981, 0.4369, 0.5125], ["O", "4c", 0.1973, 0.0928, 0.7943]], "relaxed_in": "r²SCAN", "starting_structure": "a calculated one from the Materials Project"}, "ground_state": {"method": "r²SCAN", "program": "our DFT code", "energy_above_hull_meV_per_atom": 0, "magnetic_order": "none"}, "run_times": {"this_property": ["Our DFT code, r²SCAN single point with density of states (14 atoms, 75 k-points, 700-point k-mesh for the density of states): 57 s on 16 vCPUs (AMD EPYC)."]}}